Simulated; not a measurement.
{"formula": "Cu2CdSiS4", "space_group": "Pmn2_1", "property": "the gap and the moments in a hybrid functional", "method": {"name": "a hybrid functional, starting from the crystal as relaxed in r²SCAN", "program": "dft", "settings": {"hybrid": "r2SCANh"}, "run_in": "r²SCANh", "as_run": ["The DFT code calculated the crystal as relaxed in r²SCAN, with no atom moved, in r²SCANh, which has 10% exact exchange at every range, with the rest of exchange and correlation from r²SCAN."], "in_general": "Bands and any moments are made self-consistent in the hybrid from the ground state's magnetic order, with atoms held and without spin–orbit coupling. The less a crystal screens, the more exact exchange it needs. In our tests against 125 nonmagnetic solids' measured gaps, HSE06 was mostly nearer where PBE0 gave under 5 eV, which averaged 0.5 too wide. PBE0 was nearer above. Beyond 6.5 eV both fell short. The DFT code gives the levels and the moments, and our own scripts find the band edges among them."}, "notes": ["The DFT code calculated the crystal as relaxed in r²SCAN, with no atom moved, in r²SCANh, which has 10% exact exchange at every range, with the rest of exchange and correlation from r²SCAN."], "structure": {"cell": {"a": 7.611, "b": 6.44, "c": 6.239}, "sites": [["Cu", "4b", 0.2484, 0.1752, 0], ["Cd", "2a", 0, 0.3468, 0.4969], ["Si", "2a", 0, 0.6809, 0.9934], ["S", "2a", 0, 0.359, 0.9042], ["S", "2a", 0, 0.7086, 0.3361], ["S", "4b", 0.2238, 0.8405, 0.8653]], "relaxed_in": "r²SCAN", "starting_structure": "a calculated one from the Materials Project"}, "values": {"band_gap_by_r²SCANh_in_eV": 2.16}, "notes_on_the_results": {"notes": ["Band gap (r²SCANh): 2.16 eV, direct, at Γ. r²SCAN's own gap is 1.44 eV, and direct."]}, "run_times": {"this_calculation": ["r²SCANh single point with band energies (16 atoms, 54 k-points, bands at 4 k-points): 88 s on 16 vCPUs (Intel Xeon)."]}}